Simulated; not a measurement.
{"formula": "La6CoBi2", "space_group": "Amm2", "property": "plasma frequency and Fermi velocity", "method": {"name": "r²SCAN+rVV10", "program": "The DFT code and BoltzTraP2 26.3.1", "known_error": "In our tests on 28 metals, its plasma frequencies missed the measured ones by 13% in the median and were mostly too high, most of all in the magnets Fe and FeSn, at 1.7 and 2.6 times the measured."}, "notes": ["BoltzTraP2 interpolated the bands from 840 irreducible k-points. The sums over the Fermi surface are at 300 K, without spin–orbit coupling. The plasma frequency is Drude's, unscreened. All electrons are taken to have one mean free path λ, which isn't calculated. Correlations that make electrons heavier are left out.", "These are the figures of the magnetic order that is given, and can change much with that order.", "The remaining notes are on the crystal's structure and ground state.", "r²SCAN puts the magnetic metals Cr, Fe and Co too low in energy beside many of their compounds, so one that has been made can seem unstable, most of all where that element is among its competing phases.", "r²SCAN+rVV10 can give a metal moments that are too large, or that the real one lacks, and can choose the wrong order."], "values": {"plasma_frequency_eV": 1.45, "rms_fermi_velocity_1e5_m_per_s": 2.06, "resistivity_times_mean_free_path_1e-16_ohm_m2": 52.1, "lowest_plasma_frequency_eV": 1.17, "highest_plasma_frequency_eV": 1.64, "resistivity_times_mean_free_path_along_best_axis_1e-16_ohm_m2": 43.2, "resistivity_times_mean_free_path_along_worst_axis_1e-16_ohm_m2": 69.9, "spin_polarisation_of_current_percent": 37}, "structure": {"cell": {"a": 4.334, "b": 15.338, "c": 8.643}, "sites": [["La", "2a", 0, 0, 0], ["La", "2b", 0.5, 0, 0.3666], ["La", "4d", 0, 0.2085, 0.3858], ["La", "4e", 0.5, 0.1132, 0.7057], ["Co", "2a", 0, 0, 0.6129], ["Bi", "4e", 0.5, 0.166, 0.0933]], "relaxed_in": "r²SCAN+rVV10", "starting_structure": "a calculated one from the Alexandria database"}, "ground_state": {"method": "r²SCAN+rVV10", "program": "dft", "energy_above_hull_meV_per_atom": 58, "magnetic_order": "ferromagnetic"}, "notes_on_the_results": {"notes": ["The plasma frequency is 1.64 eV along a, 1.50 along c and 1.17 along b, with a root mean square of 1.45.", "The resistivity times λ is 43.2 × 10⁻¹⁶ Ω m² along a, 49.8 along c and 69.9 along b, with a harmonic mean of 52.1.", "The mean plasma frequency is 1.20 eV for the majority spin and 0.81 eV for the minority spin, which add in squares. In these sums the two spins have 0.41 and 0.20 states per eV and atom, with root-mean-square velocities of 2.08 and 2.02 × 10⁵ m/s. With one relaxation time, the current's spin polarisation is 37%, in favour of the majority spin.", "The remaining notes are on the crystal's structure and ground state.", "The crystal's relaxation began in space group P-62m with 9 atoms in the primitive cell, and didn't keep that symmetry."]}, "run_times": {"this_property": ["r²SCAN+rVV10 single point with band energies, 7 runs (9 atoms, 432 k-points, spin-polarised): from 82 s (bands at 56 k-points) to 3.5 min (bands at 840 k-points) on 16 vCPUs, summing to 17 min.", "BoltzTraP2, band interpolation and Boltzmann transport, 4 runs (9 atoms): from 3 s (13 bands, 56 irreducible k-points) to 9 s (15 bands, 840 irreducible k-points) on 4 vCPUs (AMD EPYC), summing to 22 s.", "Together these used 4.5 vCPU-hours."]}}